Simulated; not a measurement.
{"formula": "IrP3", "space_group": "Im-3", "property": "point defect", "of": {"defect": "P vacancy"}, "method": {"name": "r²SCAN supercell at one k-point, searched from several starting structures in PBEsol, corrected for its size, and set against HSE06's band edges", "program": "VASP 6.6.1, with our DFT code for the band edges and the permittivity, and pydefect 0.10.1 for the correction", "known_error": "This sort of defect wasn't checked systematically, but donors' levels deeper than 0.1 eV were 0.4 eV from measured ones on average, and anion vacancies' 0.6 eV; formation energies were 0.5 eV off for Schottky and Frenkel pairs, nearly all in halides, and a like calculation of neutral oxygen vacancies was 0.8 eV off."}, "caution": "Some of these results are doubtful; see the notes after them.", "values": {"host_band_gap_eV": 0.72, "stable_charges": [0, -1, -2], "transition_levels": [{"charges": "0/-1", "above_valence_band_eV": 0.02, "below_conduction_band_eV": 0.7}, {"charges": "-1/-2", "above_valence_band_eV": 0.52, "below_conduction_band_eV": 0.2}], "formation_energy_with_fermi_level_at_valence_band_top_eV": {"+1": 4.09, "0": 3.44, "-1": 3.46, "-2": 3.98}, "formation_energy_with_fermi_level_in_mid_gap_eV": 3.1, "growth_for_these_energies": {"favours_the_defect": "most", "chemical_potentials_from_elements_at_0_K_eV": {"P": -0.5}, "in_equilibrium_with": ["solid IrP₂ from the Materials Project"]}, "opposite_growth": {"chemical_potentials_from_elements_at_0_K_eV": {"P": 0.0}, "in_equilibrium_with": ["elemental P"], "adds_to_formation_energy_eV": 0.5}, "unpaired_electrons": {"0": 1, "-1": 0, "-2": 1}}, "structure": {"cell": {"a": 8.043}, "sites": [["Ir", "8c", 0.25, 0.25, 0.25], ["P", "24g", 0, 0.1392, 0.3542]], "relaxed_in": "r²SCAN", "starting_structure": "a calculated one from the Materials Project"}, "ground_state": {"method": "r²SCAN", "program": "our DFT code", "energy_above_hull_meV_per_atom": 0, "magnetic_order": "none"}, "notes_on_the_results": {"notes": ["Charges from +3 to −3 were calculated, in a supercell of 64 atoms whose images lie 11.4 Å apart. There, at one mean-value k-point, away from Γ, VASP relaxed 22 defect structures with PBEsol, and then, with r²SCAN, the best at each charge that the defect held. A relaxation stops, often at its first step in the second functional, once it is predicted to gain under 4 meV more in the first or 8 meV in the second, and that gain is counted. One that runs out of steps may have up to 50 meV left. The size correction (after Kumagai and Oba) uses a static permittivity of 15.9.", "Aligned by the mean electrostatic potential, HSE06's valence-band top lies 0.25 eV below r²SCAN's, and its conduction-band bottom 0.16 eV above r²SCAN's, whose gap is 0.31 eV with the supercell's settings. These values leave out spin–orbit coupling, which widens the ground state's gap by 0.06 eV. Unless it is said below, a deep level stays put while those edges move, so its depth changes by that edge's shift.", "At a charge of −2 the electron has a wide orbital made of the band's own states, so that electron's energy is counted from the conduction-band bottom, and moves with it from r²SCAN to HSE06.", "At a charge of 0, with one unpaired electron and 45% of the atoms' spin on one P, its 2 nearest P (at first 2.24 to 2.35 Å away) move by up to 0.3 Å outwards and 0.3 Å inwards, and its 2 nearest Ir (at first 2.35 Å away) move about 0.05 Å outwards. At a charge of −1, its 2 nearest P (at first 2.24 to 2.35 Å away) move by up to 0.2 Å inwards, and its 2 nearest Ir (at first 2.35 Å away) move about 0.05 Å outwards. At a charge of −2, with one unpaired electron and 53% of the atoms' spin on two Ir and one P, its 2 nearest P (at first 2.24 to 2.35 Å away) move by up to 0.2 Å inwards, and its 2 nearest Ir (at first 2.35 Å away) move about 0.05 Å outwards.", "The following capture's numbers are only for information, and aren't settled, since a carrier has a wide orbital, which so small a cell confines. At a charge of −2 the defect can capture a hole from the valence-band top, which frees 0.52 eV. The atoms then move, by 0.8 amu^½ Å in mass-weighted distance, and give 0.08 eV to phonons, so the emission peaks at 0.43 eV. Of that relaxation, 0.02 eV is the correction for the cell's size, mostly for the ions' polarisation beyond it. The motion and its forces are only those within the cell. They relax too little within the cell for the phonons' energy to be told from noise, but by a classical estimate the band is 0.15 eV wide at half its height at 300 K. As it came, that energy is 37 meV, for a Huang–Rhys factor of 2.2, which is only for information. The two states' parabolas cross 0.58 eV up, which is the classical barrier to capture without light. Any error in HSE06's gap passes into these energies.", "This method has missed carriers that trap themselves on low-spin Co in its oxides, so it may miss one on Ir here, and a level near a band edge may in truth be deeper. That near the conduction-band bottom, and at so high a charge, (−1/−2) may not lie in the gap at all, given the error of the correction for the cell's size.", "With the Fermi level at the valence-band top, the formation energy is 4.79 eV at a charge of −3. By these runs that charge is never stable, and in a larger cell the defect may not keep it.", "At a charge of +1, where it isn't stable, the last carriers may be the band's own, which only so small a cell holds near the defect. The level (0/−1) lies inside r²SCAN's own valence band, and would leave the gap if it moved with that edge to HSE06's.", "The remaining notes are on the crystal's structure and ground state.", "In r²SCAN, a gap as narrow as this crystal's is often half the real one, or less."]}, "run_times": {"this_property": ["Our DFT code, r²SCAN single point (16 atoms, 32 k-points): 8 s on 4 vCPUs (AMD EPYC).", "Our DFT code, HSE06 single point with band energies (16 atoms, 4×4×4 k-mesh, bands at 2 k-points): 63 s on 16 vCPUs (AMD EPYC).", "Our DFT code, r²SCAN single point with band energies (16 atoms, 5×5×5 k-mesh, bands at 4 k-points): 10 s on 4 vCPUs (AMD EPYC).", "Our DFT code, r²SCAN DFPT Γ-point phonons, permittivity and Born charges with their ground state (16 atoms, 6×6×6 k-mesh, further k-points of its own for the field's response): 79 s on 16 vCPUs (AMD EPYC).", "pydefect, finite-size charge corrections, 25 runs: 2 to 3 s each on 4 vCPUs (AMD EPYC), summing to 61 s.", "Its runs, timed or not, include those on the perfect crystal, and any on an element, but not those behind its hull of competing phases."]}}